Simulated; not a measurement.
{"formula": "Cs3Tl2Cl9", "space_group": "R-3c", "property": "surface energy and band edges", "of": {"face": "(1 0 -1 1)", "termination": "Cl (out of CsCl3), with CsCl2 (out of CsCl3) at 1.66 Å and Tl at 2.22 Å beneath it as cut"}, "method": {"name": "r²SCAN+rVV10 on a slab, with HSE06 for the band edges that are marked so", "program": "dft", "known_error": "In our tests on ten faces, ionisation energies were on average 0.4 eV off in HSE06 and 0.8 in r²SCAN, and up to 1.1 and 1.7 too low (MgO), and seven faces' affinities 0.3 and 0.4 eV off on average, and up to 0.9 and 1.2; the surface energy is untested."}, "notes": ["The cut isn't flat, but goes round some atoms.", "The cut breaks 20.0 Cs–Cl (3.61 to 3.74 Å) bonds per nm², for the two new faces together.", "The slab is bare and stoichiometric. A learned potential (PET-OMat) chose its cut and starting positions, from which r²SCAN+rVV10 relaxed it, with its middle held. A reconstruction may have been missed.", "The remaining notes are on the crystal's structure and ground state.", "The gap of a halide in r²SCAN+rVV10 is typically 25 to 35% too narrow, by our tests."], "values": {"surface_energy_J_per_m2": 0.24, "ionisation_energy_eV": 7.67, "electron_affinity_eV": 5.1, "ionisation_energy_hse06_eV": 8.21, "electron_affinity_hse06_eV": 4.84, "gap_at_face_eV": 2.57, "tensile_surface_stress_averaged_over_directions_N_per_m": 0.1, "outer_atoms_move_out_from_slab_middle_A": {"Cl": 0.02}}, "structure": {"cell": {"a": 12.75, "c": 18.102}, "sites": [["Cs", "18e", 0.3384, 0, 0.25], ["Tl", "12c", 0, 0, 0.1474], ["Cl", "18e", 0.8422, 0, 0.25], ["Cl", "36f", 0.0036, 0.1783, 0.4134]], "relaxed_in": "r²SCAN+rVV10", "starting_structure": "a measured one from the Crystallography Open Database", "slab": {"atoms": 84, "thickness_A": 28.3, "surface_cell": {"a": 9.52, "b": 9.52, "gamma": 95.9}}}, "ground_state": {"method": "r²SCAN+rVV10", "program": "dft", "energy_above_hull_meV_per_atom": 0, "magnetic_order": "none"}, "notes_on_the_results": {"notes": ["The values leave out spin–orbit coupling, which takes the crystal's gap from 2.57 to 2.58 eV, and can move both band edges."]}, "run_times": {"this_property": ["The learned potential PET-OMat, first guess at the structure, which DFT may not use (28 atoms): 10 s on 4 vCPUs (AMD EPYC).", "The learned potential PET-OMat, screening and relaxations of candidate slabs, 3 runs (at most 128 atoms): from 96 s (1 face) to 9.4 min (13 faces) on 16 vCPUs, summing to 13 min.", "r²SCAN+rVV10 relaxation in a fixed cell, 8 runs (4 k-points, cell with vacuum): from 46 s (56 atoms, 5 steps) to 2.1 min (56 atoms, 9 steps) on 16 vCPUs (Intel Xeon), summing to 11 min.", "r²SCAN+rVV10 single point, 13 runs: from 13 s (28 atoms, 3×3×3 k-mesh) to 2.5 min (84 atoms, 6 k-points, cell with vacuum) on 16 vCPUs, summing to 11 min.", "r²SCAN+rVV10 single point, 2 runs (28 atoms, 24 k-points): 42 s each on 4 vCPUs (Intel Xeon).", "r²SCAN+rVV10 single point with band energies, 5 runs: from 10 s (28 atoms, 3×3×3 k-mesh, bands at 1 k-point) to 3.5 min (84 atoms, 6 k-points, bands at 14 k-points, cell with vacuum) on 16 vCPUs, summing to 8.2 min.", "HSE06 single point with band energies (28 atoms, 3×3×3 k-mesh, bands at 2 k-points): 59 s on 32 vCPUs (Intel Xeon).", "HSE06 single point, 4 runs (56 atoms, cell with vacuum): from 2.0 min (2 k-points) to 3.4 min (4 k-points) on 16 vCPUs (Intel Xeon), summing to 11 min.", "Together these used 15 vCPU-hours.", "These runs were for 4 cuts of its faces together."]}}